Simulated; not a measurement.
{"formula": "Ti2Rh5GaB2", "space_group": "P4/mbm", "property": "electric field gradients and quadrupole couplings", "method": {"name": "r²SCAN", "program": "dft", "known_error": "In our tests on 74 crystals, none a known magnet or with a U, 83 quadrupole couplings lay typically 10% from the measured ones, but small ones can be far off, and in four salts with nearly degenerate d orbitals Fe's Mössbauer splittings were mostly 1.6 to 3 times too large."}, "notes": ["The gradients are for atoms at rest. Vzz is the tensor's principal value of largest size. A coupling is the size of eQVzz/h, for the isotope's tabulated quadrupole moment Q (Stone, IAEA, INDC(NDS)-0833, 2021). A site's number counts its element's sites in the structure's order.", "The gradients are those of the magnetic state, whose order, uneven filling of the orbitals or slight distortion can give a site a gradient or an asymmetry that the structure's symmetry forbids. Where it makes a site's atoms differ, the largest is given. An NQR line leaves out the hyperfine field of that order, which would split it."], "caution": "Some of these results are doubtful; see the notes after them.", "structure": {"cell": {"a": 9.112, "c": 3.026}, "sites": [["Ti", "4g", 0.1748, 0.6748, 0], ["Rh", "2c", 0, 0.5, 0.5], ["Rh", "8j", 0.0718, 0.2151, 0.5], ["Ga", "2a", 0, 0, 0], ["B", "4g", 0.3748, 0.8748, 0]], "relaxed_in": "r²SCAN", "starting_structure": "a guess, made by putting other elements into a known structure and scaling its cell"}, "values": {"sites": {"Ti": {"Vzz_1e21_V_per_m2": 3.31, "asymmetry": 0.62, "isotope": "49Ti", "quadrupole_coupling_size_MHz": 19.8, "highest_NQR_line_MHz": 4.07}, "Rh1": {"Vzz_1e21_V_per_m2": -4.96, "asymmetry": 0.36}, "Rh2": {"Vzz_1e21_V_per_m2": -1.66, "asymmetry": 0.49}, "Ga": {"Vzz_1e21_V_per_m2": 3.71, "asymmetry": 0.02, "Vzz_axis": "along c", "isotope": "69Ga", "quadrupole_coupling_size_MHz": 15.3, "highest_NQR_line_MHz": 7.66}, "B": {"Vzz_1e21_V_per_m2": -0.39, "asymmetry": 0.54, "isotope": "11B", "quadrupole_coupling_size_MHz": 0.379, "highest_NQR_line_MHz": 0.199}}}, "ground_state": {"method": "r²SCAN", "program": "dft", "energy_above_hull_meV_per_atom": 19, "magnetic_order": "antiferromagnetic", "kind_of_order_is_decided_in_this_method": false}, "notes_on_the_results": {"notes": ["By Löwdin's projections, Ga's p orbital along the axis of Vzz holds 0.72 electrons, and the two across it 0.87 each on average. These counts move charge from anions to cations, so they compare only between sites with like neighbours, and to about 0.03 electron. In our tests an imbalance of under 0.2 electron followed the gradient poorly.", "At Ti, Rh1, Rh2 and B, a coarser mesh of k-points may change the gradient by up to a quarter, or by 0.04 × 10²¹ V/m² where it is small.", "The remaining notes are on the crystal's structure and ground state.", "The magnetic order is undecided, since the lowest states are too close to rank with confidence. DFT often gives a metal weak moments that the real one lacks, so this one's may not be real."]}, "run_times": {"this_property": ["r²SCAN single point with electric field gradients, 2 runs (20 atoms, spin-polarised): 2.9 min (352 k-points) and 4.3 min (700 k-points) on 16 vCPUs (Intel Xeon).", "r²SCAN single point (20 atoms, 352 k-points, spin-polarised): 3.1 min on 16 vCPUs (Intel Xeon).", "Together these used 2.7 vCPU-hours."]}}